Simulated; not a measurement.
{"formula": "AgSO3F", "space_group": "P2_1", "property": "Seebeck coefficient against doping and temperature", "of": {"carriers": "holes"}, "method": {"name": "Boltzmann equation at a constant relaxation time, on r²SCAN's bands with spin–orbit coupling", "program": "The DFT code and BoltzTraP2 26.3.1", "known_error": "In our only tests with gaps over 1 eV in r²SCAN, on three oxides and TiCoSb, whose gaps reach 2.2 eV, it fell short of all 14 measured coefficients, typically by a third. Our checks add no k-points between the lines that a note describes, so a value can occasionally be off by several times what they show, above all where many bands cross near an edge, as in a supercell."}, "notes": ["Each mass is that of one parabolic band with as many holes and the same conductivity or Seebeck coefficient.", "The values without an axis are for grains of all orientations side by side. In so low a symmetry the axes are the conductivity's principal ones, which are found anew at each doping and temperature.", "While one sign of carrier conducts, the coefficient depends on how the relaxation time changes with energy, and not on its length. The second set of values has scattering in proportion to the density of states, which in doped crystals missed measurements by more, nearly always falling short, and sometimes had the wrong sign.", "Doping only moves the Fermi level in the static crystal's bands, which is crude at 10²¹ per cm³. Phonon drag and polarons are left out, and whether the crystal can be so doped or so heated isn't calculated.", "The remaining notes are on the crystal's structure and ground state.", "r²SCAN puts Cu's and Ag's filled d levels too high, so such a compound's gap is typically 0.8 to 1.5 eV too narrow, and can close."], "caution": "Some of these results are doubtful; see the notes after them.", "values": {"net_doping_per_cm3": [1e+18, 1e+19, 1e+20, 1e+21], "seebeck_coefficient_microvolt_per_K": {"300 K": [718, 519, 321, 124], "600 K": [768, 570, 371, 172], "900 K": [794, 596, 397, 197]}, "seebeck_coefficient_with_scattering_by_density_of_states_microvolt_per_K": {"300 K": [704, 506, 306, 97], "600 K": [743, 545, 346, 143], "900 K": [773, 575, 376, 176]}, "seebeck_coefficient_by_axis_microvolt_per_K": {"best conducting": {"300 K": [717, 518, 320, 126], "600 K": [768, 570, 372, 172], "900 K": [792, 594, 395, 194]}, "second": {"300 K": [724, 525, 326, 123], "600 K": [770, 572, 373, 173], "900 K": [800, 602, 404, 205]}, "third": {"300 K": [700, 501, 303, 109], "600 K": [753, 555, 356, 157], "900 K": [786, 588, 390, 191]}}, "conductivity_over_relaxation_time_1e18_per_ohm_m_s": {"300 K": [0.0053, 0.053, 0.53, 4.9], "600 K": [0.004, 0.039, 0.39, 3.5], "900 K": [0.0029, 0.029, 0.28, 2.6]}, "conductivity_over_relaxation_time_by_axis_1e18_per_ohm_m_s": {"best conducting": {"300 K": [0.011, 0.11, 1.1, 10], "600 K": [0.0082, 0.082, 0.81, 7.4], "900 K": [0.0059, 0.059, 0.59, 5.3]}, "second": {"300 K": [0.0041, 0.041, 0.41, 4.0], "600 K": [0.0031, 0.031, 0.31, 2.8], "900 K": [0.0023, 0.023, 0.23, 2.1]}, "third": {"300 K": [0.00077, 0.0077, 0.076, 0.64], "600 K": [0.0005, 0.005, 0.05, 0.43], "900 K": [0.00034, 0.0034, 0.034, 0.3]}}, "fermi_level_below_the_valence_band_top_eV": {"300 K": [-0.16, -0.1, -0.04, 0.04], "600 K": [-0.37, -0.25, -0.13, 0.0], "900 K": [-0.6, -0.42, -0.24, -0.05]}, "conductivity_mass_in_electron_masses": {"300 K": [5.3, 5.3, 5.4, 5.7], "600 K": [7.1, 7.1, 7.2, 8.0], "900 K": [9.9, 9.9, 10, 11]}, "seebeck_mass_in_electron_masses": {"300 K": [5.7, 5.7, 5.6, 4.7], "600 K": [4.2, 4.2, 4.2, 3.7], "900 K": [3.4, 3.4, 3.4, 3.1]}, "highest_power_factor_over_relaxation_time_1e10_W_per_m_K2_s": {"300 K": 8.5, "600 K": 11, "900 K": 9.9}, "doping_at_that_power_factor_per_cm3": {"300 K": 5e+20, "600 K": 8e+20, "900 K": 1e+21}, "seebeck_coefficient_at_that_power_factor_microvolt_per_K": {"300 K": 178, "600 K": 192, "900 K": 197}, "gap_of_these_bands_eV": 2.9}, "structure": {"cell": {"a": 5.402, "b": 8.205, "c": 7.57, "beta": 94.94}, "sites": [["Ag", "2a", 0.2074, 0, 0.1942], ["Ag", "2a", 0.2076, 0.5253, 0.2227], ["S", "2a", 0.2742, 0.2844, 0.6511], ["S", "2a", 0.3231, 0.7619, 0.8228], ["O", "2a", 0.0593, 0.2676, 0.7523], ["O", "2a", 0.2156, 0.6151, 0.8896], ["O", "2a", 0.2201, 0.9144, 0.8791], ["O", "2a", 0.2632, 0.4164, 0.5261], ["O", "2a", 0.4067, 0.2599, 0.1705], ["O", "2a", 0.488, 0.7646, 0.2457], ["F", "2a", 0.2396, 0.7582, 0.6177], ["F", "2a", 0.2587, 0.1233, 0.5315]], "relaxed_in": "r²SCAN", "starting_structure": "a calculated one from the Materials Project"}, "ground_state": {"method": "r²SCAN", "program": "dft", "energy_above_hull_meV_per_atom": 0, "magnetic_order": "none"}, "notes_on_the_results": {"notes": ["The holes are so heavy that they may hop rather than move in bands, which the calculation assumes.", "The bands have a gap of 2.90 eV, against a gap of 2.94 eV without spin–orbit coupling.", "Within 0.3 eV of their top, the valence bands have maxima at the zone-boundary point k = (0.5, 0, 0) (one valley) and at the zone-boundary point k = (0.5, 0, −0.5) (one valley, 0.09 eV lower). Here k is in the reciprocal axes of the conventional cell. Valleys with a barrier of under 15 meV between them count as one. Where two bands cross, the interpolation can make the crossing look like a valley.", "The sums count the calculated bands' states within 1.2 eV of the band edges, with BoltzTraP2's limit on the Fermi function's argument (fd._FD_XMAX) set to 60. For the second set, our script finds the mean squared velocity at each energy in bins of 0.005 meV, on up to eight randomly shifted k-meshes.", "BoltzTraP2 interpolated the bands from 648 k-points that symmetry leaves distinct, and misses further points near the edges by about 1 meV. The crystal's lattice planes lie up to 8.2 Å apart, so each k-point near a band edge was put on a line of 12 across the zone, at right angles to those planes. As a check, the sums were repeated with lines of half as many, and with a Fourier series that is smoother from one line to the next, each time with other random shifts. That changes the given tables of Seebeck coefficients and conductivities by 2% or less, with a coefficient's size taken as at least 86 μV/K and at most 500.", "The highest power factor is sought among the dopings of 10¹⁷ to 10²¹ per cm³ that give the coefficient the carriers' own sign, and leave the Fermi level within 0.5 eV of the gap. At 900 K it is still rising at one of those limits."]}, "run_times": {"this_property": ["r²SCAN+SOC single point with band energies, 3 runs (24 atoms, 36 k-points): from 30 s (bands at 42 k-points) to 2.2 min (bands at 128 k-points) on 16 vCPUs, summing to 3.2 min.", "r²SCAN+SOC single point with band energies, 3 runs (24 atoms, 36 k-points, bands at 163 k-points): 2.6 to 5.6 min each on 16 vCPUs (Intel Xeon), summing to 13 min.", "BoltzTraP2, band interpolation and Boltzmann transport, 3 runs (24 atoms, 30 bands): from 35 s to 42 s (both of those: 648 irreducible k-points) on 4 vCPUs (AMD EPYC), summing to 1.9 min.", "BoltzTraP2, band interpolation and search for valleys (24 atoms, 30 bands, 165 irreducible k-points): 4 s on 4 vCPUs (AMD EPYC).", "Together these used 4.6 vCPU-hours."]}}